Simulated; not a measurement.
{"formula": "Rh5AuGa4", "space_group": "P4/mmm", "property": "relaxed structure and formation energy", "method": {"name": "r²SCAN", "program": "our DFT code", "known_error": "On alloys and other crystals with few anions or none in our tests, it missed measured formation enthalpies by 0.05 eV per atom and volumes by 1.5% on average. Its competing phases and elements may have used any of our builds. Put on one zero, their energies agreed within 0.13 meV per atom in nine of ten, but about one magnetic run in fifty ended in another state."}, "notes": ["A learned potential took the relaxation's first steps, and DFT finished it. No distortion of lower symmetry was looked for, except any that an order of spins or orbitals brings, so the crystal may be unstable against one.", "The values with spin–orbit coupling rest on a further run, with no atom moved. All the others leave it out.", "The hull is built from a list of measured and predicted phases of these elements, in the same method. Most of those were relaxed by a learned potential and then loosely by DFT, which in a few left the potential's cell as it was.", "In our tests the cohesive energies of 22 transition metals missed by 0.4 eV per atom on average, and a compound carries its elements' errors in proportion.", "The states at the Fermi level are averaged over about 0.1 eV.", "A label such as Rh1 counts that element's sites, in the structure's order.", "The formation energy is relative to fcc Rh, fcc Au and α-Ga.", "Our list of phases has no other structure of this formula, so none was compared."], "values": {"formation_energy_eV_per_atom": -0.591, "energy_above_hull_meV_per_atom": 0, "cohesive_energy_eV_per_atom": 4.79, "band_gap_eV": 0.0, "states_at_fermi_level_per_eV_per_atom": 0.29, "unenhanced_sommerfeld_coefficient_mJ_per_K2_per_mol_of_atoms": 0.69, "density_g_per_cm3": 11.76, "volume_Å3_per_atom": 13.99, "magnetic_order": "none", "formation_energy_with_spin_orbit_eV_per_atom": -0.59, "band_gap_with_spin_orbit_eV": 0.0, "states_at_fermi_level_with_spin_orbit_per_eV_per_atom": 0.3, "dimensions_of_bonding": 3, "is_polar": false, "nearest_neighbours_Å": {"Rh–Ga": 2.5, "Rh–Au": 2.84}, "neighbours": {"Rh1": "8 Ga at 2.61 Å and 6 Rh (2 at 2.97 and 4 at 2.99 Å)", "Rh2": "8 Ga (4 at 2.56 and 4 at 2.66 Å) and 6 Rh (1 at 2.94, 1 at 2.97 and 4 at 2.99 Å)", "Rh3": "4 Ga at 2.50 Å, 4 Au at 2.84 Å and 5 Rh (1 at 2.94 and 4 at 2.99 Å)", "Au": "8 Rh at 2.84 Å and 4 Au at 2.99 Å", "Ga1": "8 Rh (4 at 2.56 and 4 at 2.61 Å) and 6 Ga (4 at 2.99, 1 at 3.04 and 1 at 3.05 Å)", "Ga2": "8 Rh (4 at 2.50 and 4 at 2.66 Å) and 5 Ga (4 at 2.99 and 1 at 3.05 Å)"}, "shortest_distances_of_other_pairs_Å": {"Au–Ga": 3.23}, "lowest_mixture_of_other_formulas": [{"formula": "RhGa", "space_group": "Pm-3m", "share_of_atoms": 0.6, "formation_energy_eV_per_atom": -0.727, "structure_is_from": "the Materials Project"}, {"formula": "Rh2Ga", "space_group": "Pnma", "share_of_atoms": 0.3, "formation_energy_eV_per_atom": -0.487, "structure_is_from": "Alexandria"}, {"formula": "Au", "share_of_atoms": 0.1}], "energy_above_that_mixture_meV_per_atom": -9}, "structure": {"cell": {"a": 2.993, "c": 15.613}, "sites": [["Rh", "1a", 0, 0, 0], ["Rh", "2g", 0, 0, 0.1901], ["Rh", "2g", 0, 0, 0.3784], ["Au", "1d", 0.5, 0.5, 0.5], ["Ga", "2h", 0.5, 0.5, 0.0974], ["Ga", "2h", 0.5, 0.5, 0.293]], "relaxed_in": "r²SCAN", "before_relaxation": {"source": "a calculated one from the Open Quantum Materials Database", "space_group": "P4/mmm", "cell": {"a": 3.028, "c": 15.744}, "sites": [["Rh", "1a", 0, 0, 0], ["Rh", "2g", 0, 0, 0.1907], ["Rh", "2g", 0, 0, 0.3795], ["Au", "1d", 0.5, 0.5, 0.5], ["Ga", "2h", 0.5, 0.5, 0.0975], ["Ga", "2h", 0.5, 0.5, 0.2935]]}}, "repeats": [{"of": "relaxation and ground state", "report": ["VASP relaxed Rh₅AuGa₄ again in r²SCAN, from our DFT code's structure but with its own starting spins, with VASP's own PAW files and energies of the elements. Our DFT code's values are in brackets.", "It has space group P4/mmm, with a = 2.995 Å (2.993 Å), c = 15.613 Å (15.613 Å), and no atom shifted by more than 0.005 Å within the cell.", "Formation energy: −0.585 eV per atom (−0.591).", "Volume: 14.00 Å³ per atom (13.99).", "Gap: 0.00 eV (0.00)."], "run_times": {"this_calculation": ["The learned potential PET-OMat, finite-difference Hessian to precondition DFT's relaxation, 2 runs (10 atoms): 9 to 10 s each on 4 vCPUs (AMD EPYC)."]}}], "notes_on_the_results": {"notes": ["The relaxed crystal is itself among the listed phases, one from OQMD.", "No lower state came from starting with parallel or opposed spins."]}, "run_times": {"relaxation_and_ground_state": ["The learned potential PET-MAD, first guess at the structure, which DFT may not use (10 atoms): 19 s on 4 vCPUs (AMD EPYC).", "Our DFT code, r²SCAN single point, 9 runs: from 5 s (10 atoms, 288 k-points, light settings) to 76 s (20 atoms, 144 k-points, spin-polarised, light settings) on 4 vCPUs, summing to 4.6 min.", "Our DFT code, r²SCAN single point, 2 runs (20 atoms, 144 k-points, spin-polarised, light settings): 10 s each on 16 vCPUs (AMD EPYC).", "Our DFT code, r²SCAN relaxation (10 atoms, 324 k-points, 4 steps): 14 s on 4 vCPUs (Intel Xeon 6975P-C).", "Our DFT code, r²SCAN single point with band energies (10 atoms, 324 k-points, bands at 169 k-points): 27 s on 4 vCPUs (AMD EPYC).", "Our DFT code, r²SCAN single point with density of states (10 atoms, 162 k-points, 1,296-point k-mesh for the density of states): 11 s on 4 vCPUs (Intel Xeon 6975P-C).", "Our DFT code, r²SCAN+SOC single point with density of states (10 atoms, 162 k-points, 1,296-point k-mesh for the density of states): 18 s on 16 vCPUs (AMD EPYC).", "Together these used 33 vCPU-minutes."]}}